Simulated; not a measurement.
{"material": "amorphous B₅₃Si₃₂C₁₅ at 2.195 g/cm³", "family": "covalent amorphous films", "design": {"base": "B", "second": "Si", "second_percent": 32, "third": "C", "third_percent": 15, "fourth": null, "fourth_percent": 0, "packing": 89}, "nominal_atomic_percent": {"B": 53.0, "C": 15.0, "Si": 32.0}, "method": "One cell of this glass, which learned potentials quenched from the melt and DFT then relaxed. One cell's values scatter about the glass's. Springs hindered gas molecules from forming while it was hot, and where there is Si they also hinder any O from bonding to C or H. The density is an input. So fast a quench leaves far more dangling bonds than a real film has, and the composition may really crystallise or unmix. VASP then calculated the cells in r²SCAN+rVV10 at one k-point, without spin. A cell counts as relaxed if no force is over 0.15 eV/Å. A learned potential proposes how the ions follow a strain or a field, and directions in which it slides are pinned. That can leave one cell's modulus a fifth too high. The moduli are Voigt's averages, an upper bound. Neighbours are counted within 0.4 Å of the sum of their covalent radii but not across four-membered rings, and their means are over the atoms other than hydrogen. The mean bond length averages each kind of bond's median, and leaves out bonds to hydrogen. The formation energy is from the elements' crystals and molecules, whose runs had their own cutoff and k-meshes, with no correction. The electrons' responses are plain r²SCAN's. The spectrum is of independent electrons on a finer mesh, with the empty bands raised by HSE06's shift. The index is at 633 nm, from ε∞ in a finite field, with that spectrum's dispersion. A defect's absorption can pull a cell's index below √ε∞.", "check_against_measurements": {"summary": "Against measurements on deposited films, at their measured densities, this method's mean error, and its root-mean-square error in a change, were: Young's modulus 15% high and 31% (9 cases, and 4 with no value); index 31% high and 76% (10 cases, and 7 with no value); dielectric constant κ 4% low and 23% (13 cases, and 1 with no value). Over amorphous materials of all sorts, they were 1% high and 2% for 50 bond lengths, and 1% high and 13% for 53 coordination numbers. The index did no better than predicting no change. No formation energy or thermal conductivity was compared.", "properties": {"Young's modulus": {"bar": "missed, with an error in a change of 31%, against a bar of 22% and 143% for predicting no change", "least_change_taken_as_resolved": "37%"}, "dielectric constant κ": {"bar": "missed, with an error in a change of 23%, against a bar of 15% and 40% for predicting no change", "least_change_taken_as_resolved": "27%"}, "mean bond length": {"bar": "missed, with an error in a change of 2.7% among films, against a bar of 2% and 22% for predicting no change", "least_change_taken_as_resolved": "4%"}, "mean coordination number": {"bar": "missed, with an error in a change of 13% (15% among films), against a bar of 10% and 69% for predicting no change", "least_change_taken_as_resolved": "17%"}}, "failed": {"refractive index": "an error in a change of 76%, against a bar of 3.5% and 18% for predicting no change"}}, "atoms_in_the_cell": {"B": 52, "C": 15, "Si": 31}, "density_g_per_cm3": 2.195, "youngs_modulus_gpa": 170.757, "mean_coordination": 4.531, "mean_bond_length_angstrom": 1.925, "formation_energy_ev_per_atom": 0.351, "pressure_gpa": -7.806, "bulk_modulus_gpa": 92.076, "shear_modulus_gpa": 71.692, "hse06_gap_between_levels_at_gamma_ev": 0.284, "failures": ["It gave no response to a field. Its gap in r²SCAN is under 0.25 eV, which is too narrow for a finite field."], "structure_from_the_learned_potential": {"cubic_cell_side_angstrom": 10.686, "positions_angstrom": {"B": [[1.011, 6.41, 5.674], [8.877, 0.326, 1.418], [5.816, 2.753, 6.262], [4.608, 10.52, 7.555], [4.098, 3.253, 3.759], [9.439, 7.215, 7.384], [9.993, 6.393, 5.053], [8.377, 1.118, 4.176], [10.478, 0.017, 2.274], [8.546, 6.642, 8.724], [5.311, 10.634, 4.505], [5.565, 0.668, 8.94], [0.473, 7.725, 4.544], [6.064, 9.22, 5.112], [7.322, 1.035, 8.497], [9.626, 3.528, 7.293], [5.307, 9.606, 8.899], [3.354, 9.394, 1.34], [2.682, 7.262, 2.971], [0.182, 9.276, 5.514], [4.339, 3.02, 5.425], [4.432, 5.44, 10.2], [4.297, 2.351, 2.314], [9.98, 2.876, 2.263], [3.823, 8.514, 2.803], [6.735, 8.666, 8.37], [8.773, 10.452, 3.076], [9.773, 9.135, 6.863], [6.117, 7.247, 7.442], [0.349, 6.984, 1.841], [5.344, 7.676, 5.922], [0.996, 9.113, 7.168], [8.56, 2.11, 1.477], [10.225, 1.447, 1.314], [8.971, 5.744, 0.585], [9.516, 8.167, 5.133], [10.504, 8.288, 8.13], [7.012, 10.186, 9.298], [1.586, 8.077, 5.919], [6.259, 7.832, 4.246], [4.994, 9.39, 1.901], [6.065, 1.566, 7.408], [1.539, 3.419, 7.534], [5.538, 8.974, 7.117], [3.373, 5.932, 2.037], [1.022, 7.218, 7.441], [8.339, 2.678, 3.102], [10.563, 4.31, 1.483], [5.102, 9.18, 3.673], [7.654, 1.043, 2.555], [7.064, 5.231, 2.431], [7.185, 7.0, 3.062]], "C": [[0.735, 7.87, 0.572], [7.765, 4.134, 3.486], [9.087, 3.413, 5.917], [9.991, 5.772, 1.831], [0.686, 4.051, 0.115], [7.509, 5.238, 0.816], [0.255, 4.071, 7.833], [6.994, 7.067, 8.746], [1.111, 7.65, 3.072], [3.211, 5.864, 0.483], [1.817, 6.435, 8.661], [8.861, 6.95, 5.987], [2.36, 5.573, 5.234], [3.644, 2.636, 0.894], [9.465, 6.164, 9.852]], "Si": [[8.698, 2.539, 8.945], [1.907, 1.784, 8.715], [2.724, 4.706, 3.57], [2.251, 7.247, 10.311], [0.376, 5.235, 9.305], [8.187, 8.658, 3.785], [5.055, 4.714, 2.629], [9.006, 5.662, 3.407], [6.549, 8.176, 1.317], [9.997, 8.095, 10.066], [1.228, 9.185, 1.877], [2.41, 4.16, 0.83], [7.966, 10.039, 7.328], [7.562, 3.388, 0.185], [4.46, 1.05, 5.856], [7.096, 6.355, 5.786], [9.911, 2.533, 4.487], [6.985, 0.574, 5.535], [3.561, 9.308, 9.986], [0.146, 2.23, 10.269], [3.295, 7.3, 5.174], [10.458, 0.247, 4.295], [3.439, 5.486, 8.407], [2.469, 10.299, 8.049], [3.05, 4.245, 6.436], [3.833, 1.52, 10.049], [5.609, 0.629, 2.601], [7.37, 3.949, 5.364], [8.185, 9.562, 0.181], [5.198, 3.699, 0.39], [6.28, 6.38, 10.449]]}}, "structure_relaxed_by_dft": {"cubic_cell_side_angstrom": 10.686, "positions_angstrom": {"B": [[1.081, 6.445, 5.683], [8.881, 0.308, 1.409], [5.845, 2.715, 6.259], [4.556, 10.441, 7.557], [4.107, 3.208, 3.698], [9.462, 7.258, 7.346], [9.928, 6.392, 5.019], [8.378, 1.111, 4.182], [10.47, 0.019, 2.291], [8.533, 6.671, 8.697], [5.344, 10.537, 4.456], [5.539, 0.666, 8.922], [0.421, 7.686, 4.564], [6.298, 9.229, 5.016], [7.305, 1.013, 8.51], [9.581, 3.509, 7.318], [5.279, 9.602, 8.99], [3.278, 9.363, 1.554], [2.538, 7.29, 2.905], [0.122, 9.301, 5.528], [4.367, 3.01, 5.371], [4.487, 5.481, 10.217], [4.307, 2.299, 2.261], [9.945, 2.879, 2.211], [3.781, 8.479, 2.974], [6.625, 8.572, 8.45], [8.774, 10.449, 3.081], [9.755, 9.155, 6.905], [5.771, 7.013, 7.586], [0.311, 6.959, 1.799], [5.357, 7.75, 5.914], [0.973, 9.145, 7.18], [8.541, 2.091, 1.454], [10.213, 1.445, 1.274], [9.001, 5.705, 0.518], [9.471, 8.162, 5.221], [10.503, 8.279, 8.148], [6.989, 10.191, 9.335], [1.551, 8.15, 5.9], [6.327, 7.686, 4.359], [4.937, 9.36, 1.946], [6.099, 1.596, 7.433], [1.639, 3.471, 7.454], [5.512, 8.95, 7.186], [3.313, 5.984, 2.021], [1.06, 7.227, 7.428], [8.342, 2.692, 3.092], [10.534, 4.304, 1.438], [5.117, 8.944, 3.838], [7.643, 1.041, 2.565], [7.088, 5.259, 2.389], [7.214, 7.022, 3.024]], "C": [[0.728, 7.863, 0.559], [7.716, 4.139, 3.482], [9.036, 3.416, 5.937], [9.992, 5.751, 1.793], [0.689, 4.042, 0.064], [7.541, 5.243, 0.785], [0.296, 4.021, 7.739], [6.984, 7.029, 8.777], [1.007, 7.641, 3.066], [3.208, 5.885, 0.462], [1.917, 6.482, 8.616], [8.829, 6.837, 6.017], [2.483, 5.69, 5.2], [3.66, 2.634, 0.845], [9.499, 6.157, 9.791]], "Si": [[8.685, 2.535, 8.936], [1.928, 1.84, 8.685], [2.799, 4.763, 3.546], [2.252, 7.283, 10.283], [0.47, 5.265, 9.246], [8.148, 8.692, 3.854], [5.08, 4.689, 2.596], [8.956, 5.693, 3.348], [6.606, 8.199, 1.349], [10.001, 8.067, 10.057], [1.154, 9.178, 1.869], [2.419, 4.171, 0.744], [7.905, 9.95, 7.389], [7.536, 3.374, 0.184], [4.509, 1.019, 5.863], [6.997, 6.311, 5.939], [9.91, 2.55, 4.519], [7.007, 0.53, 5.551], [3.574, 9.38, 10.156], [0.149, 2.214, 10.214], [3.33, 7.483, 5.201], [10.457, 0.272, 4.308], [3.84, 5.811, 8.291], [2.446, 10.329, 8.037], [3.206, 4.351, 6.466], [3.847, 1.522, 10.011], [5.587, 0.659, 2.572], [7.331, 3.986, 5.353], [8.191, 9.546, 0.179], [5.206, 3.722, 0.325], [6.302, 6.386, 10.475]]}}, "run_times": ["melt and quenches on learned NEPs in LAMMPS, and an anneal on PET-MAD-S 1.6, 6 runs (98 to 102 atoms): 2,317 to 2,646 s each on 4 vCPUs (Intel Xeon).", "r²SCAN+rVV10 relaxation in VASP, 6 runs (98 to 102 atoms): 474 to 782 s each on 16 vCPUs (AMD EPYC, Intel Xeon).", "r²SCAN response to a field in VASP, with no result, 3 runs: 38 to 4,507 s each on 16 vCPUs (AMD EPYC, Intel Xeon).", "r²SCAN+rVV10 elastic constants in VASP, 6 runs (98 to 102 atoms): 626 to 1,416 s each on 16 vCPUs (AMD EPYC, Intel Xeon).", "HSE06 levels in VASP, 4 runs (98 to 102 atoms): 59 to 146 s each on 16 vCPUs (AMD EPYC, Intel Xeon).", "r²SCAN optical spectrum in VASP, 4 runs (98 to 102 atoms): 298 to 401 s each on 16 vCPUs (AMD EPYC, Intel Xeon).", "r²SCAN response to a field in VASP (102 atoms): 986 s on 16 vCPUs (Intel Xeon).", "r²SCAN+rVV10 force constants in VASP (102 atoms): 635 s on 16 vCPUs (AMD EPYC)."]}